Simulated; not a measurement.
{"stack_from_the_bottom_up": "Mo(001) | Ir(001)", "subject": "The electrical resistance and the adhesion of a clean, sharp join of two conductors, as at the floor of a via in a chip's wiring.", "series": ["Sharp joins of Ir and Mo (what changes is their faces or their orientation, and with those the strains of the match)", "Sharp joins with Mo(001) (what changes is the other conductor, and with it the match of the lattices)", "Sharp joins with Ir(001) (what changes is the other conductor, and with it the match of the lattices)"], "method": {"structure": "Plane-wave PAW r²SCAN in our DFT code, at 0 K, with a smooth cutoff centred on 570 eV and no spin–orbit coupling. The slab has 132 atoms and 98 Å², with vacuum beyond it and a dipole correction. Its crystals share one plane lattice, at which each bulk was relaxed along the normal. Each lead's outer planes keep that bulk's spacing, and the upper ones move as one block. The rest was relaxed with 10 k-points in the plane and 0.2 eV of Gaussian smearing, without spin.", "search": "The learned potentials PET-MAD-XS and PET-MAD proposed forms, in 540 relaxations and short anneals. Those varied each crystal's translation and twin, and the number of each lead's atoms at its face (by whole formula units), which come from or go to its bulk. 2 of 2 independent searches ended within 0.01 J/m² of PET-MAD's lowest. r²SCAN relaxed 6 forms, and the lowest that kept both leads' crystals whole is given. The faces, their terminations and orientation, and the repeat were chosen, and not searched. The interfaces were kept sharp, so mixing and reaction weren't tried.", "resistance": "Landauer transmission at zero bias between two semi-infinite perfect crystals, from plane-wave PAW DFT in our DFT code, in r²SCAN, PBEsol, LAK (the meta-GGA of Lebeda, Aschebrock and Kümmel) and PBEsol+SOC (with spin–orbit coupling), all on one structure. The junction's potential comes from a slab of 270 atoms, with about 15 Å or more of each crystal, k-points that span 38 Å or more, a Gaussian smearing of 0.1 eV and no search for lower electronic states. Each crystal's potential comes from a bulk run of its own. The plane waves fade out smoothly around 570 eV in r²SCAN, 330 eV in PBEsol, 570 eV in LAK and 330 eV in PBEsol+SOC. The conductance per area, G, is averaged over the electrons' energies at 300 K, with the atoms at rest, and is summed over 52 inequivalent k-points in r²SCAN, on a fixed mesh of 10×10. With G₁ and G₂ the perfect crystals' ballistic conductances, the specific resistance is 1/G − (1/G₁ + 1/G₂)/2, a formula that takes the arriving electrons' directions to be randomised. 1 fΩ m² is 10⁻¹⁵ Ω m².", "adhesion": "The work of adhesion parts two materials. A bare lead is left with a perfect, pure face, for which any atoms come from or go to its bulk. Each half keeps the stack's plane lattice, and was shaken and relaxed by r²SCAN, with no search for reconstructions. The energies are single points with 20 k-points and 0.15 eV of smearing, extrapolated to none, each with a search for lower electronic states, which tries other magnetic orders in r²SCAN only. PBEsol and RPBE use r²SCAN's structures, scaled evenly to their own mean volume of the two leads."}, "checks_and_errors": {"resistance": "This method missed its lab check. On sharp joins of 27 pairs of elemental metals, the main method differed from the resistances measured in cold, mostly sputtered multilayers by a factor of 1.8 on average, with 16 too high, and several off by over threefold. A magnet counted by a quarter of the sum of its two spins' resistances. Without the 4 pairs that mix most in those samples the mean factor was 1.6. Where two pairs' measurements differ by over 75%, it ordered them rightly 83% of the time. Through a layer of h-BN it was many orders of magnitude under the one measurement, whose transferred sheet may not have been in clean contact. We found no usable measurement for a conducting liner, a residue or a compound's join. As a second code, SIESTA with TBtrans repeated 88 of our smaller junctions in PBEsol, on the same structures and by the same formula. Of those, 53 had a liner or residue, and 81 were drawn at random. It gave no result on 2 more. It hadn't finished 2 more. Our DFT code's whole resistance differed from SIESTA's by a median 1.9%, and by at most 17%.", "adhesion": "Works of adhesion missed our lab check, on 12 similar pairs, nearly all with Cu. Clean cells at 0 K differed from the measurements, most of which were made hot, by 99% of their size on average (10 too high).", "our_tests_of_these_stacks": "In 12 stacks, longer leads with refined k-points moved the resistance by under 4%, but by 9% through graphene. In eight, denser k-points moved the work by under 1%. Relaxing 4 Å more of each lead moved the work by up to 3%, and the resistance by up to 4% in six joins and by 5, 9 and 21% through three crystalline films. In 12 joins drawn at random, a search of twice the effort from another seed found a form over 0.01 J/m² lower once, by 0.02 J/m². Another orientation can change both values far more.", "limits": "A real join is often rough, mixed or contaminated. A small repeat has no widely spaced misfit dislocations, and fixes the crystals' orientation and strain."}, "layers_in_r²SCAN": {"lower Mo": {"crystal": "bcc", "surface_cells": 10, "principal_strains_in_the_plane_percent": [-0.8, -0.8], "strain_along_the_normal_percent": 0.5}, "upper Ir": {"crystal": "fcc", "surface_cells": 13, "principal_strains_in_the_plane_percent": [0.8, 0.8], "strain_along_the_normal_percent": -0.6, "least_angle_between_its_closest_rows_and_those_of_the_crystal_below_deg": 15}, "atoms_added_to_the_lower_and_the_upper_lead's_perfect_face": [0, -3]}, "resistance": {"by_method": {"r²SCAN": {"specific_resistance_fOhm_m2": 1.41, "conductance_per_fOhm_m2": 0.4845, "perfect_crystal's_ballistic_conductance_per_fOhm_m2": {"lower Mo": 1.25, "upper Ir": 1.99}, "percent_of_channels_reflected": {"lower Mo": 61.2, "upper Ir": 75.6}, "percent_that_must_reflect_for_want_of_a_channel_at_the_same_wavevector_of_this_cell": {"lower Mo": 0.0, "upper Ir": 37.0}, "change_in_the_resistance_on_every_other_k_point_percent": 0.6}, "PBEsol": {"specific_resistance_fOhm_m2": 1.33, "conductance_per_fOhm_m2": 0.5075, "perfect_crystal's_ballistic_conductance_per_fOhm_m2": {"lower Mo": 1.29, "upper Ir": 2.01}, "percent_of_channels_reflected": {"lower Mo": 60.5, "upper Ir": 74.8}, "percent_that_must_reflect_for_want_of_a_channel_at_the_same_wavevector_of_this_cell": {"lower Mo": 0.0, "upper Ir": 36.0}, "change_in_the_resistance_on_every_other_k_point_percent": 0.0}, "LAK": {"specific_resistance_fOhm_m2": 1.53, "conductance_per_fOhm_m2": 0.4538, "perfect_crystal's_ballistic_conductance_per_fOhm_m2": {"lower Mo": 1.21, "upper Ir": 1.95}, "percent_of_channels_reflected": {"lower Mo": 62.5, "upper Ir": 76.8}, "percent_that_must_reflect_for_want_of_a_channel_at_the_same_wavevector_of_this_cell": {"lower Mo": 0.0, "upper Ir": 38.0}, "change_in_the_resistance_on_every_other_k_point_percent": 0.4}, "PBEsol+SOC": {"specific_resistance_fOhm_m2": 1.35, "conductance_per_fOhm_m2": 0.4976, "perfect_crystal's_ballistic_conductance_per_fOhm_m2": {"lower Mo": 1.26, "upper Ir": 1.89}, "percent_of_channels_reflected": {"lower Mo": 60.5, "upper Ir": 73.7}, "percent_that_must_reflect_for_want_of_a_channel_at_the_same_wavevector_of_this_cell": {"lower Mo": 0.0, "upper Ir": 33.0}, "change_in_the_resistance_on_every_other_k_point_percent": -0.3}}, "range_across_methods_as_percent_of_their_mean": 14.3, "what_it_adds_to_a_via_of_10_by_10_nm_in_r²SCAN_ohm": 14.1, "specific_resistance_if_the_join_scattered_every_electron_at_random_from_r²SCAN's_leads_fOhm_m2": 0.652}, "adhesion": {"lower Mo | upper Ir": {"work_of_adhesion_J_m2": {"r²SCAN": 5.17, "PBEsol": 5.24, "RPBE": 4.35}, "work_functions_of_the_parted_faces_in_r²SCAN_eV": {"lower half": 4.07, "upper half": 5.65}}}, "other_low_forms": [{"r²SCAN_energy_over_the_given_form_J_m2": 0.01, "r²SCAN_specific_resistance_fOhm_m2": 1.37}], "with_copper_for_comparison": {"Cu(111) | Mo(001)": {"specific_resistance_fOhm_m2": {"r²SCAN": 0.816, "PBEsol": 0.803, "LAK": 0.829}, "work_of_adhesion_J_m2": {"r²SCAN": 3.32, "PBEsol": 3.56, "RPBE": 2.63}}}, "bonds_and_charges_in_r²SCAN": {"lower Mo | upper Ir": {"spacing_of_the_two_first_layers_A": 1.39, "their_ranges_of_heights_A": [0.43, 0.22], "pairs_of_the_two_materials": {"Mo-Ir": {"shortest_A": 2.54, "within_3.43_A": {"per_nm2": 53.2, "mean_A": 2.72}}}, "atoms_at_the_interface": {"lower Mo": {"Mo": {"atoms": 10, "mean_bader_charge_e": 0.62, "mean_hirshfeld_moment_muB": 0.01}}, "upper Ir": {"Ir": {"atoms": 10, "mean_bader_charge_e": -0.62, "mean_hirshfeld_moment_muB": -0.01}}}}, "the leads' deeper relaxed planes": {"lower Mo": {"Mo": {"atoms": 30, "mean_bader_charge_e": 0.03, "mean_hirshfeld_moment_muB": -0.03}}, "upper Ir": {"Ir": {"atoms": 26, "mean_bader_charge_e": -0.03, "mean_hirshfeld_moment_muB": 0.0}}}, "net_bader_charge_e_per_nm2": {"lower Mo": 7.1, "upper Ir": -7.1}}, "notes": ["r²SCAN found moments of up to 0.8 μB in the stack and 0.9 μB in the lower half, counting the slab's far faces. The other methods' single points lost them, so those moments may be an artefact of r²SCAN."], "structure": {"about": "The relaxed slab. Its first 30 atoms and its next 26 are perfect crystal, which the lower and the upper lead continue.", "cell_A": [[9.8833, 0.0, 0.0], [0.0, 9.8833, 0.0], [0.0, 0.0, 33.0]], "atoms_A": [["Mo", 0.0, 4.942, 9.668], ["Mo", 0.988, 7.907, 9.668], ["Mo", 1.977, 0.988, 9.668], ["Mo", 2.965, 3.953, 9.668], ["Mo", 3.953, 6.918, 9.668], ["Mo", 4.942, 0.0, 9.668], ["Mo", 5.93, 2.965, 9.668], ["Mo", 6.918, 5.93, 9.668], ["Mo", 7.907, 8.895, 9.668], ["Mo", 8.895, 1.977, 9.668], ["Mo", 7.907, 3.953, 8.084], ["Mo", 8.895, 6.918, 8.084], ["Mo", 0.0, 0.0, 8.084], ["Mo", 0.988, 2.965, 8.084], ["Mo", 1.977, 5.93, 8.084], ["Mo", 2.965, 8.895, 8.084], ["Mo", 3.953, 1.977, 8.084], ["Mo", 4.942, 4.942, 8.084], ["Mo", 5.93, 7.907, 8.084], ["Mo", 6.918, 0.988, 8.084], ["Mo", 5.93, 2.965, 6.5], ["Mo", 6.918, 5.93, 6.5], ["Mo", 7.907, 8.895, 6.5], ["Mo", 8.895, 1.977, 6.5], ["Mo", 0.0, 4.942, 6.5], ["Mo", 0.988, 7.907, 6.5], ["Mo", 1.977, 0.988, 6.5], ["Mo", 2.965, 3.953, 6.5], ["Mo", 3.953, 6.918, 6.5], ["Mo", 4.942, 0.0, 6.5], ["Ir", 2.928, 9.697, 23.422], ["Ir", 0.648, 1.335, 23.422], ["Ir", 8.25, 2.855, 23.422], ["Ir", 5.969, 4.376, 23.422], ["Ir", 3.689, 5.896, 23.422], ["Ir", 1.408, 7.417, 23.422], ["Ir", 9.01, 8.937, 23.422], ["Ir", 6.73, 0.574, 23.422], ["Ir", 4.449, 2.095, 23.422], ["Ir", 2.168, 3.615, 23.422], ["Ir", 9.771, 5.136, 23.422], ["Ir", 7.49, 6.656, 23.422], ["Ir", 5.209, 8.177, 23.422], ["Ir", 2.548, 1.715, 25.333], ["Ir", 0.267, 3.235, 25.333], ["Ir", 7.87, 4.756, 25.333], ["Ir", 5.589, 6.276, 25.333], ["Ir", 3.308, 7.797, 25.333], ["Ir", 1.028, 9.317, 25.333], ["Ir", 8.63, 0.954, 25.333], ["Ir", 6.349, 2.475, 25.333], ["Ir", 4.069, 3.996, 25.333], ["Ir", 1.788, 5.516, 25.333], ["Ir", 9.39, 7.036, 25.333], ["Ir", 7.11, 8.557, 25.333], ["Ir", 4.829, 0.194, 25.333], ["Mo", 5.937, 7.913, 14.351], ["Mo", 6.929, 1.021, 14.293], ["Mo", 7.907, 3.986, 14.431], ["Mo", 8.911, 6.941, 14.469], ["Mo", 0.015, 0.0, 14.392], ["Mo", 0.958, 2.966, 14.401], ["Mo", 1.972, 5.9, 14.461], ["Mo", 2.96, 8.855, 14.37], ["Mo", 3.931, 1.942, 14.267], ["Mo", 4.953, 4.95, 14.351], ["Mo", 3.952, 6.907, 12.856], ["Mo", 4.939, 9.869, 12.799], ["Mo", 5.936, 2.98, 12.794], ["Mo", 6.934, 5.941, 12.871], ["Mo", 7.923, 8.899, 12.829], ["Mo", 8.901, 1.998, 12.853], ["Mo", -0.004, 4.952, 12.894], ["Mo", 0.989, 7.889, 12.887], ["Mo", 1.961, 0.97, 12.83], ["Mo", 2.949, 3.951, 12.811], ["Mo", 1.972, 5.929, 11.249], ["Mo", 2.958, 8.883, 11.231], ["Mo", 3.949, 1.977, 11.207], ["Mo", 4.941, 4.948, 11.226], ["Mo", 5.936, 7.903, 11.228], ["Mo", 6.924, 0.99, 11.214], ["Mo", 7.912, 3.967, 11.24], ["Mo", 8.9, 6.921, 11.251], ["Mo", 0.0, -0.003, 11.235], ["Mo", 0.982, 2.967, 11.236], ["Ir", 3.713, 5.899, 19.646], ["Ir", 1.37, 7.354, 19.472], ["Ir", 9.017, 8.934, 19.658], ["Ir", 6.724, 0.564, 19.734], ["Ir", 4.445, 2.104, 19.73], ["Ir", 2.139, 3.653, 19.661], ["Ir", 9.72, 5.046, 18.905], ["Ir", 7.508, 6.614, 19.625], ["Ir", 5.197, 8.17, 19.711], ["Ir", 2.924, 9.71, 19.707], ["Ir", 0.637, 1.339, 19.591], ["Ir", 8.27, 2.858, 19.668], ["Ir", 5.99, 4.372, 19.669], ["Ir", 3.268, 7.783, 21.485], ["Ir", 1.023, 9.315, 21.492], ["Ir", 8.643, 0.955, 21.508], ["Ir", 6.376, 2.477, 21.517], ["Ir", 4.065, 4.01, 21.51], ["Ir", 1.778, 5.534, 21.491], ["Ir", 9.412, 7.015, 21.481], ["Ir", 7.116, 8.525, 21.504], ["Ir", 4.812, 0.197, 21.527], ["Ir", 2.534, 1.734, 21.506], ["Ir", 0.268, 3.239, 21.51], ["Ir", 7.891, 4.761, 21.505], ["Ir", 5.6, 6.267, 21.51], ["Ir", 6.844, 1.074, 17.336], ["Ir", 7.525, 3.975, 17.475], ["Ir", 8.887, 7.322, 17.518], ["Ir", 9.872, 9.848, 17.384], ["Ir", 1.119, 2.972, 17.402], ["Ir", 2.145, 5.517, 17.548], ["Ir", 3.089, 8.894, 17.386], ["Ir", 3.962, 1.935, 17.323], ["Ir", 4.869, 4.814, 17.374], ["Ir", 6.01, 8.082, 17.382], ["Mo", 4.94, 0.019, 15.887], ["Mo", 5.869, 2.926, 15.845], ["Mo", 6.912, 6.044, 16.119], ["Mo", 7.891, 9.057, 15.908], ["Mo", 8.9, 2.076, 16.106], ["Mo", 9.724, 4.992, 16.268], ["Mo", 1.14, 7.756, 16.179], ["Mo", 1.973, 0.908, 15.993], ["Mo", 2.994, 3.834, 15.841], ["Mo", 4.036, 6.877, 16.088]]}, "run_times": ["r²SCAN relaxation of a bulk crystal, in our DFT code (1 atoms): 9 s on 16 vCPUs (AMD EPYC).", "r²SCAN relaxation of a bulk crystal, in our DFT code (1 atoms): 8 s on 8 vCPUs (AMD EPYC).", "r²SCAN relaxation of the bulk crystals on their common plane lattice, in our DFT code (1 atoms): 39 s on 16 vCPUs (AMD EPYC).", "search for the stack's forms with the learned potentials PET-MAD-XS and PET-MAD, 2 runs (132 atoms): 1,331 to 1,355 s each on 16 vCPUs (AMD EPYC).", "r²SCAN relaxation of the stack, in our DFT code, 6 runs (132 to 137 atoms): 1,265 to 2,268 s each on 16 vCPUs (AMD EPYC, Intel Xeon).", "r²SCAN single point of a strained bulk crystal, in our DFT code, 2 runs (1 atoms): 42 to 46 s each on 16 vCPUs (AMD EPYC).", "r²SCAN single point, in our DFT code, 5 runs (65 to 132 atoms): 42 to 247 s each on one H200.", "r²SCAN relaxation of one of the parted halves, in our DFT code, 3 runs (65 to 70 atoms): 16 to 27 s each on one H200.", "PBEsol relaxation of a bulk crystal, in our DFT code, 2 runs (1 atoms): 5 to 14 s each on 16 vCPUs (AMD EPYC).", "PBEsol single point, in our DFT code, 3 runs (65 to 132 atoms): 23 to 35 s each on one H200.", "RPBE relaxation of a bulk crystal, in our DFT code, 2 runs (1 atoms): 8 to 12 s each on 16 vCPUs (AMD EPYC).", "RPBE single point, in our DFT code, 3 runs (65 to 132 atoms): 22 to 57 s each on one H200.", "PBEsol single point of a strained bulk crystal, in our DFT code (1 atoms): 23 s on 16 vCPUs (AMD EPYC).", "RPBE single point of a strained bulk crystal, in our DFT code (1 atoms): 21 s on 16 vCPUs (AMD EPYC).", "r²SCAN transmission in our DFT code, 2 runs (270 atoms): 184 to 185 s each on one H200.", "PBEsol transmission in our DFT code (270 atoms): 125 s on one H200.", "LAK transmission in our DFT code (270 atoms): 193 s on one H200.", "PBEsol+SOC transmission in our DFT code (270 atoms): 668 s on one H200."]}